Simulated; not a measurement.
{"formula": "Ti3SiN4", "space_group": "Pm-3m", "property": "surface energy and work function", "of": {"face": "(1 0 0)", "terminations": ["TiSiN2, with Ti2N2 at 2.11 Å beneath it as cut", "Ti2N2, with TiSiN2 at 2.12 Å beneath it as cut"]}, "method": {"name": "r²SCAN on a slab", "program": "dft", "known_error": "In our r²SCAN tests, work functions were 0.2 eV too low on average and up to 0.7 (37 faces of 16 crystals), and five elements' mean surface energies within 21% of measurement; compounds' are untested."}, "notes": ["The surface stress is rough: in our test on one face of a metal, it went from 0.8 to 1.9 N/m with the mesh and the thickness.", "The cut breaks 22.4 Ti–Si (2.99 Å), 22.4 Ti–Ti (2.99 Å), 16.8 Ti–N (2.11 Å) and 5.6 Si–N (2.11 Å) bonds per nm², for the two new faces together.", "The slab's two sides differ, so its energy and stress are their means, and any pair of numbers is in the order of the terminations.", "The slab is bare and stoichiometric. A learned potential (PET-OMat) chose its cut and starting positions, from which r²SCAN relaxed it, with its middle held. A reconstruction may have been missed, and no other thickness was tried."], "caution": "Some of these results are doubtful; see the notes after them.", "structure": {"cell": {"a": 4.228}, "sites": [["Ti", "3c", 0, 0.5, 0.5], ["Si", "1a", 0, 0, 0], ["N", "1b", 0.5, 0.5, 0.5], ["N", "3d", 0.5, 0, 0]], "relaxed_in": "r²SCAN", "starting_structure": "an ordered model of a disordered alloy, made by putting other elements into a structure from the Materials Project or the Crystallography Open Database and relaxing it with the learned potential PET-OMat", "slab": {"atoms": 48, "thickness_A": 12.7, "surface_cell": {"a": 5.98, "b": 5.98, "gamma": 90.0}}}, "values": {"mean_surface_energy_J_per_m2": null, "work_function_eV": [4.14, 2.51], "mean_tensile_surface_stress_averaged_over_directions_N_per_m": 6.4, "outer_atoms_move_out_from_slab_middle_A": [{"Ti": -0.15, "Si": 0.72, "N": 0.01}, {"Ti": -0.08, "N": {"least": -0.23, "greatest": 0.17}}]}, "ground_state": {"method": "r²SCAN", "program": "dft", "energy_above_hull_meV_per_atom": 467, "magnetic_order": "antiferromagnetic", "kind_of_order_is_decided_in_this_method": false}, "notes_on_the_results": {"notes": ["Relaxed in a learned potential, the crystal would itself distort in this face's cell. That may have lowered the surface energy by up to 0.66 J/m², so it isn't given as a value. The slab's free planes may have distorted too, so its other values are less sure.", "The slab loses the crystal's weak moments, of up to 0.13 μB, so its energy is counted from the crystal without them. A run of one of its faces passed through a lower state, so a slab with moments may be lower.", "The remaining notes are on the crystal's structure and ground state.", "The magnetic order is undecided, since the lowest states are too close to rank with confidence. Only some starts reach its moments, and DFT often gives such a metal moments that the real one lacks, so this one's may not be real."]}, "run_times": {"this_property": ["The learned potential PET-OMat, first guess at the structure, which DFT may not use (16 atoms): 9 s on 4 vCPUs (AMD EPYC).", "The learned potential PET-OMat, screening and relaxations of candidate slabs, 4 runs: from 1.9 min (at most 96 atoms, 1 face) to 2.9 min (at most 96 atoms, 5 faces) on 16 vCPUs (Intel Xeon), summing to 9.6 min.", "r²SCAN relaxation in a fixed cell, 5 runs (48 atoms, 49 k-points, spin-polarised, cell with vacuum): from 88 s (7 steps) to 4.1 min (6 steps) on 16 vCPUs (AMD EPYC), summing to 13 min.", "r²SCAN single point, 6 runs: from 14 s (16 atoms, 1,600 k-points) to 2.1 min (48 atoms, 100 k-points, spin-polarised, cell with vacuum) on 16 vCPUs (AMD EPYC), summing to 6.3 min.", "r²SCAN single point (16 atoms, 1,400 k-points): 68 s on 4 vCPUs (AMD EPYC).", "r²SCAN relaxation in a fixed cell, unfinished (96 atoms, 25 k-points, spin-polarised, cell with vacuum): 10 h on 16 vCPUs (AMD EPYC).", "Together these used 172 vCPU-hours.", "These runs were for 4 cuts of its faces together."]}}